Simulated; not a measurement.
{"formula": "YNbO4", "space_group": "I4_1/a", "property": "Seebeck coefficient against doping and temperature", "of": {"carriers": "electrons"}, "method": {"name": "Boltzmann equation at a constant relaxation time, on HSE06's bands with spin–orbit coupling, as our own script fitted them to its levels and r²SCAN's", "program": "The DFT code and BoltzTraP2 26.3.1"}, "notes": ["BoltzTraP2 interpolated the bands from 231 k-points that symmetry leaves distinct, and misses further points near the edges by about 1 meV.", "Each mass is that of one parabolic band with as many electrons and the same conductivity or Seebeck coefficient.", "The values without an axis are for grains of all orientations side by side.", "While one sign of carrier conducts, the coefficient depends on how the relaxation time changes with energy, and not on its length. The second set of values has scattering in proportion to the density of states, which in doped crystals missed measurements by more, nearly always falling short, and sometimes had the wrong sign.", "Doping only moves the Fermi level in the static crystal's bands, which is crude at 10²¹ per cm³. Phonon drag and polarons are left out, and whether the crystal can be so doped or so heated isn't calculated.", "The remaining notes are on the crystal's structure and ground state.", "A measured crystal that otherwise matches it is reported with a distortion to a lower symmetry, which the calculated one lacks.", "In a wide-gap oxide of Ti, V, Nb, Ta, Mo or W, the gap in r²SCAN is typically 0 to 15% below the measured edge of absorption, by our tests."], "caution": "Some of these results are doubtful; see the notes after them.", "values": {"net_doping_per_cm3": [1e+18, 1e+19, 1e+20, 1e+21], "seebeck_coefficient_microvolt_per_K": {"300 K": [-730, -532, -333, -138], "600 K": [-793, -594, -396, -200], "900 K": [-827, -629, -430, -232]}, "seebeck_coefficient_with_scattering_by_density_of_states_microvolt_per_K": {"300 K": [-726, -527, -329, -126], "600 K": [-766, -568, -369, -167], "900 K": [-795, -597, -398, -199]}, "seebeck_coefficient_by_axis_microvolt_per_K": {"a": {"300 K": [-730, -532, -334, -139], "600 K": [-793, -594, -396, -199], "900 K": [-826, -627, -429, -231]}, "c": {"300 K": [-718, -519, -320, -119], "600 K": [-791, -593, -396, -205], "900 K": [-867, -668, -471, -281]}}, "conductivity_over_relaxation_time_1e18_per_ohm_m_s": {"300 K": [0.0098, 0.098, 0.98, 9.6], "600 K": [0.0089, 0.089, 0.89, 8.6], "900 K": [0.0075, 0.075, 0.75, 7.2]}, "conductivity_over_relaxation_time_by_axis_1e18_per_ohm_m_s": {"a": {"300 K": [0.014, 0.14, 1.4, 14], "600 K": [0.013, 0.13, 1.3, 12], "900 K": [0.011, 0.11, 1.1, 10]}, "c": {"300 K": [0.0011, 0.011, 0.11, 0.98], "600 K": [0.00088, 0.0088, 0.087, 0.82], "900 K": [0.00081, 0.0081, 0.08, 0.78]}}, "fermi_level_above_the_conduction_band_bottom_eV": {"300 K": [-0.17, -0.11, -0.05, 0.03], "600 K": [-0.38, -0.26, -0.14, 0.0], "900 K": [-0.6, -0.43, -0.25, -0.06]}, "conductivity_mass_in_electron_masses": {"300 K": [2.9, 2.9, 2.9, 2.9], "600 K": [3.2, 3.2, 3.2, 3.3], "900 K": [3.7, 3.7, 3.8, 3.9]}, "seebeck_mass_in_electron_masses": {"300 K": [6.2, 6.2, 6.2, 5.5], "600 K": [5.1, 5.1, 5.0, 4.8], "900 K": [4.4, 4.4, 4.4, 4.2]}, "highest_power_factor_over_relaxation_time_1e10_W_per_m_K2_s": {"300 K": 19, "600 K": 34, "900 K": 39}, "doping_at_that_power_factor_per_cm3": {"300 K": 7e+20, "600 K": 1e+21, "900 K": 1e+21}, "seebeck_coefficient_at_that_power_factor_microvolt_per_K": {"300 K": -167, "600 K": -200, "900 K": -232}, "gap_of_these_bands_eV": 5.46}, "structure": {"origin_choice": 2, "cell": {"a": 5.198, "c": 10.983}, "sites": [["Y", "4a", 0, 0.25, 0.125], ["Nb", "4b", 0, 0.25, 0.625], ["O", "16f", 0.1774, 0, 0.2853]], "relaxed_in": "r²SCAN", "starting_structure": "a calculated one from the Materials Project"}, "ground_state": {"method": "r²SCAN", "program": "dft", "energy_above_hull_meV_per_atom": 0, "magnetic_order": "none"}, "notes_on_the_results": {"notes": ["The bands are r²SCAN's, corrected by a fit to HSE06's own levels at 40 k-points. Near the edges the fit misses a point that is left out of it by about 1 meV, on average.", "The bands have a gap of 5.46 eV, against a gap of 4.36 eV in r²SCAN with spin–orbit coupling.", "Within 0.3 eV of their bottom, the conduction bands have minima at a point near k = (0.55, 0.43, 0.07) (one valley), at Γ (one valley, 0.15 eV higher) and at the zone-boundary point k = (0, 0, 1) (one valley, 0.19 eV higher). Here k is in the reciprocal axes of the conventional cell. Valleys with a barrier of under 15 meV between them count as one.", "The highest power factor is sought among the dopings of 10¹⁷ to 10²¹ per cm³ that give the coefficient the carriers' own sign, and leave the Fermi level within 0.5 eV of the gap. At 600 and 900 K it is still rising at one of those limits."], "on_the_method": {"known_error": "In our only tests with gaps over 1 eV in r²SCAN, on three oxides and TiCoSb, whose gaps reach 2.2 eV, it fell short of all 14 measured coefficients, typically by a third."}}, "run_times": {"this_property": ["r²SCAN+SOC single point with band energies, 6 runs (12 atoms, 75 k-points): from 6 s (bands at 8 k-points) to 18 s (bands at 102 k-points) on 16 vCPUs (AMD EPYC), summing to 62 s.", "Gaussian-process model of a hybrid's correction to the bands, 3 runs: 2 s each on 4 vCPUs (AMD EPYC), summing to 6 s.", "HSE06+SOC single point with band energies, 2 runs (12 atoms, 32 k-points, light settings): 63 s (bands at 14 k-points) and 94 s (bands at 18 k-points) on 16 vCPUs (AMD EPYC).", "BoltzTraP2, band interpolation and Boltzmann transport (12 atoms, 11 bands, 231 irreducible k-points): 10 s on 4 vCPUs (AMD EPYC).", "BoltzTraP2, band interpolation and search for valleys (12 atoms, 11 bands, 231 irreducible k-points): 5 s on 4 vCPUs (AMD EPYC).", "Together these used 60 vCPU-minutes."]}}